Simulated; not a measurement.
{"fragment": "Ta(NH2)Cl3", "formula": "TaH2NCl3", "face": "ε-TaN(10-11)", "about": "Part of a network of reactions for the thermal atomic layer deposition of TaN on itself. The slab was cut from the crystal at rev-vdW-DF2's lattice (a = 5.210, c = 2.913 Å), and is 9.2 Å thick, with its lowest 58% of atoms held and N outermost. In rev-vdW-DF2 it had the lowest surface energy of 12 endings with the film's own formula, of 4 low-index faces that aren't polar, each in its smallest cell. In rev-vdW-DF2's tests of this slab with Cl, CO and an adatom, a finer k-mesh than the energies' moved an energy of adsorption by up to 0.02 eV (0.7%), a wider cell (where the site was the same) by 0.006 eV (0.3%), and more held layers by 0.03 eV (1.1%), where the percentages are of those energies' mean size. Vibrations are taken on a rigid slab, so by the reduced mass the stretch of a bond to one of its N, other than H's, can be a quarter or more too low. The film is taken to be this form of the crystal, though it may grow in another, or be amorphous.", "method": "Plane-wave PAW DFT. rev-vdW-DF2 made the structures and vibrations, from starts that learned potentials proposed, and r²SCAN+rVV10, optB88-vdW and RPBE are single points on those structures. optB88-vdW is close kin to rev-vdW-DF2, so their agreement shows little, and RPBE has no dispersion, so it binds large fragments too weakly. A star marks what is adsorbed. Each fragment is alone in its cell on a clean face, where a film that grows is crowded and rough. Energies are electronic, with no zero-point energy unless they say so. The slab is Ta48N48, with its lowest 56 atoms held, in a cell of 1.12 nm² by 25 Å, with a dipole correction. Its k-mesh is 2×2 shifted for structures and 3×3 shifted for energies, which are extrapolated from a Gaussian smearing of 0.2 eV. Each energy had a search for lower electronic states. rev-vdW-DF2's also tested for a magnet, and the other methods have spin only where it found one. Free molecules and solids were relaxed in rev-vdW-DF2 too, in cells and meshes of their own, and each method has one cutoff for them and the slab. Atoms count as bonded within 1.22 times the sum of their covalent radii plus 0.1 Å, and hollows of different stacking aren't told apart. Wavenumbers are with the slab held still, so by the reduced mass the stretch of a bond to one of its atoms is too low, by up to about half where that atom is much the lighter.", "search": "The learned potential PET-MAD relaxed 112 starts, which were made by docking it at random sites. It then tried 96 changes to the lowest. Another learned potential relaxed 144 more starts. DFT relaxed 6 of the proposed structures. Its state came from none of those searches' starts, but from a second search or a saddle's descent.", "known_errors": ["Against 9 binding energies of H, O and small molecules on Ru, Rh and Ir, derived from measurements, the mean absolute error was 0.33 eV (29% of the mean size) in rev-vdW-DF2, 0.49 (43%) in r²SCAN+rVV10, 0.33 (29%) in optB88-vdW and 0.29 (25%) in RPBE. In rev-vdW-DF2, all of them were too strong. RPBE's error is mostly that of NH₃ and two alkanes, which it binds too weakly or not at all. In rev-vdW-DF2, 7 differences between them of over 0.2 eV (0.61 on average) were 25% off, and 100% had the right sign. So rev-vdW-DF2 missed our pass mark (0.2 eV and 25%, with differences under 50% off and 85% right in sign). Trends between faces are barely tested. No measured case had a halogen, a precursor or a large ligand, or was on Mo or a compound.", "In all 26 whole reactions that were checked against tabulated enthalpies (of metal halides, carbonyls and RuO₄), all four methods put the way from the gaseous precursor to the film too far uphill, by a mean 1.6 to 1.9 eV a molecule (47% to 57% of the mean size). Their spread doesn't show this error, and how it's shared among the steps is unknown.", "A random 75 early fragments were searched again, about three times as hard and from another seed. In rev-vdW-DF2 that found a state over 0.1 eV lower (3% of a mean formation energy) in 6 of them, by at most 0.8 eV. The larger ones among them had had about 50 to 65 starts on PET-MAD, where later ones have 112."], "first_starts_that_became_something_else_on_PET-MAD": {"Ta(NH2)Cl2* + Cl*": 22, "TaCl3* + NH2*": 3, "Ta(NH2)Cl* + 2 Cl*": 1}, "formation_energy_eV": {"reaction": "Ta(solid) + 3 HCl(g) + NH3(g) → Ta(NH2)Cl3* + 2 H2(g)", "rev-vdW-DF2": -7.11, "r²SCAN+rVV10": -7.63, "optB88-vdW": -7.42, "RPBE": -5.27, "range": "2.36 eV, 34% of their mean size (0.52 eV without RPBE)", "signs": "agree"}, "in_rev-vdW-DF2": {"bonded": "Ta to 2 N and 4 Ta; Cl to 2 Ta; Cl to 1 Ta; N to 1 Ta", "bonds_to_the_slab_Å": {"Ta1–N(s)": [2.03, 2.19], "Ta1–Ta(s)": [2.97, 3.0, 3.08, 3.57], "Cl2–Ta(s)": [2.53, 2.76], "Cl3–Ta(s)": [2.7], "N5–Ta(s)": [2.17]}, "own_bonds_Å": {"Ta1–Cl2": 2.92, "Ta1–Cl3": 2.51, "Ta1–Cl4": 2.34, "Ta1–N5": 2.15, "N5–H6": 1.02, "N5–H7": 1.03}, "bader_charge_e": -0.46, "bader_charges_e": {"Ta1": 1.94, "Cl2": -0.66, "Cl3": -0.63, "Cl4": -0.59, "N5": -1.27, "H6": 0.38, "H7": 0.37}, "work_function_eV": {"clean": 4.28, "with_it": 4.58}, "d_band_centre_of_the_bonded_atoms_when_clean_eV": 0.92, "largest_move_of_a_slab_atom_Å": 0.16, "wavenumbers_cm-1": "53 61 79 89 118 135 146 152 164 207 227 255 340 421 506 628 732 798 1498 3333 3460", "poses_and_their_eV_above_it_on_the_structures_mesh": [["Ta to 2 N and 4 Ta; Cl to 2 Ta; Cl to 1 Ta; N to 1 Ta", 0.0], ["Ta to 1 N and 4 Ta; Cl to 1 Ta (×2); N to 1 Ta", 0.08], ["Ta to 2 N and 3 Ta; Cl to 1 Ta (×2); N to 1 Ta", 0.17], ["Ta to 2 N and 3 Ta; Cl to 1 Ta; Cl to 2 Ta; N to 1 Ta", 0.22], ["Ta to 2 N and 4 Ta; Cl to 1 Ta (×2); N to 2 Ta", 0.29]], "structure_Å": "Ta1 0.00 0.00 1.17; Cl2 -2.65 1.22 1.18; Cl3 0.44 2.37 1.85; Cl4 -0.52 -0.97 3.24; N5 2.10 -0.12 1.63; H6 2.41 -1.03 1.97; H7 2.43 0.61 2.28; Ta(s) -1.67 0.35 -1.26; Ta(s) 0.31 -2.29 -0.87; Ta(s) 0.31 2.97 -0.78; N(s) 0.40 0.89 -0.79; Ta(s) 2.50 0.24 -0.47; N(s) -1.20 -1.26 0.13; Ta(s) -2.93 3.06 -0.52"}, "doubts": ["Some of these results are doubtful; see the notes after them."], "notes_on_the_results": {"doubts": ["In DFT 1 of its 6 starts didn't stay whole, and the lowest of those became Ta(NH2)Cl2* + Cl*, so this minimum may be a high and short-lived one, whose energy is no guide to how strongly the face binds it."]}, "run_times": ["a search for a fragment's poses with the learned potential PET-MAD (103 atoms): 636 s on 16 vCPUs (Intel Xeon).", "relaxations with a learned potential, and not DFT (103 atoms): 21 s on one shared H100.", "rev-vdW-DF2 relaxation of a slab, 7 runs (96 to 103 atoms): 72 to 580 s each on 16 vCPUs (AMD EPYC, Intel Xeon).", "rev-vdW-DF2 single point on a slab, with a search for lower electronic states, 4 runs (96 to 103 atoms): 51 to 1,659 s each on 16 vCPUs (AMD EPYC, Intel Xeon).", "r²SCAN+rVV10 single point on a slab, with a search for lower electronic states, 2 runs (96 to 103 atoms): 514 to 934 s each on 16 vCPUs (Intel Xeon).", "optB88-vdW single point on a slab, with a search for lower electronic states, 2 runs (96 to 103 atoms): 78 to 119 s each on 16 vCPUs (AMD EPYC).", "RPBE single point on a slab, with a search for lower electronic states, 2 runs (96 to 103 atoms): 140 to 153 s each on 16 vCPUs (AMD EPYC, Intel Xeon).", "rev-vdW-DF2 force constants of an adsorbate by finite differences in the DFT code, 2 runs (103 atoms): 625 to 930 s each on 16 vCPUs (AMD EPYC, Intel Xeon)."]}